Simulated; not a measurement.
{"formula": "Ca2IrAgN", "space_group": "P4/mmm", "property": "orbital make-up of the electronic states", "method": {"name": "r²SCAN, with Löwdin's projections of the states", "program": "our DFT code", "known_error": "In our tests on 61 crystals, our DFT code and VASP agreed within 0.05 eV on a centre and 1 point on a share nine times in ten, but another choice of orbitals often changes a share by 10 to 60% of itself, and typically moves a centre by 0.1 eV, or by 0.3 for an early metal's d and 0.7 for a metal's p."}, "notes": ["Our DFT code projects the states on free atoms' orbitals, made orthogonal by Löwdin's method, and our own script averages over energy, so counts and shares are approximate.", "A shell's centre is the mean energy of the middle 80% of its filled states, over all its element's atoms, and its marks are the means around their 10% and 90% points. Its count includes its share of the bonds, so a formally empty shell has one too.", "What a shell has below the lowest energy that is counted, as in the 2s bands of N, O and F, is left out, so its count can be short.", "Energies are from the Fermi level, and states are counted down to −12 eV. A shell may have gaps between its marks, so its centre is a mean and needn't be a level. Weight in a distant band can pull a mark far out, and the centre too.", "Densities of states are of both spins, and are converged to about 5%, except beside narrow peaks and in dips. Those at the Fermi level are averaged over about 0.1 eV, so beside a steep edge they take in its tail.", "The rest of the states lies in shells that aren't named, such as most elements' outer s, or in no orbital, as between the atoms. Most metals' empty p shells aren't projected on, so their neighbours' counts and shares take in part of that weight.", "The empty d shell of Ca is projected on for the shares, and not for the counts.", "The d shell of Ca is wide enough to take in part of the neighbours' states, so its weight at the Fermi level can be too high.", "These states are calculated without spin–orbit coupling, which would split Ir 5d."], "values": {"filled_shells": {"Ir 5d": {"electrons_per_atom": 7.8, "centre_eV": -3.02, "lower_mark_eV": -6.3, "upper_mark_eV": -1.4}, "Ag 4d": {"electrons_per_atom": 9.9, "centre_eV": -4.94, "lower_mark_eV": -5.1, "upper_mark_eV": -4.6}, "N 2p": {"electrons_per_atom": 4.4, "centre_eV": -5.3, "lower_mark_eV": -7.7, "upper_mark_eV": -2.1}}, "states_at_the_fermi_level_per_eV_per_atom": 0.37, "mean_states_per_eV_per_atom_in_ranges_from_the_fermi_level": {"−1.5 to 0 eV": 0.35, "−0.3 to 0 eV": 0.37, "0 to 0.3 eV": 0.38, "0 to 1.5 eV": 0.38}, "shares_at_the_fermi_level_percent": {"Ca 3d": 37, "Ir 5d": 20, "N 2p": 11, "Ag 4d": 1, "the rest": 30}, "states_at_the_fermi_level_per_eV_per_atom_of_its_element": {"Ca 3d": 0.34, "Ir 5d": 0.38, "Ag 4d": 0.021, "N 2p": 0.21}}, "structure": {"cell": {"a": 5.053, "c": 3.767}, "sites": [["Ca", "2e", 0, 0.5, 0.5], ["Ir", "1a", 0, 0, 0], ["Ag", "1c", 0.5, 0.5, 0], ["N", "1b", 0, 0, 0.5]], "relaxed_in": "r²SCAN", "starting_structure": "a calculated one from the Open Quantum Materials Database"}, "ground_state": {"method": "r²SCAN", "program": "our DFT code", "energy_above_hull_meV_per_atom": 5, "magnetic_order": "none"}, "notes_on_the_results": {"notes": ["Within 1.5 eV of the Fermi level the density of states, per eV and atom and averaged over about 0.1 eV, is highest (0.68) at the upper end of that range. Within 1.5 eV of the Fermi level it is lowest (0.21) at +0.75 eV."]}, "run_times": {"this_property": ["Our DFT code, r²SCAN single point with density of states, 2 runs (5 atoms, 490 k-points, 2,873-point k-mesh for the density of states): 20 to 22 s each on 4 vCPUs (AMD EPYC).", "Of these, the runs added for the analysis of the shells (methods run: r²SCAN) used 80 vCPU-seconds.", "Of these, the runs added for the analysis of the Fermi level (methods run: r²SCAN) used 88 vCPU-seconds.", "A calculation may also rest on runs that weren't added for it."]}}